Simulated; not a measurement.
{"material": "amorphous B₇₈H₂₂ at 1.967 g/cm³", "family": "covalent amorphous films", "design": {"base": "B", "second": "H", "second_percent": 22, "third": null, "third_percent": 0, "fourth": null, "fourth_percent": 0, "packing": 90}, "nominal_atomic_percent": {"B": 78.0, "H": 22.0}, "method": "One cell of this glass, which learned potentials quenched from the melt and DFT then relaxed. One cell's values scatter about the glass's. Springs hindered gas molecules from forming while it was hot, and where there is Si they also hinder any O from bonding to C or H. The density is an input. So fast a quench leaves far more dangling bonds than a real film has, and the composition may really crystallise or unmix. VASP then calculated the cells in r²SCAN+rVV10 at one k-point, without spin. A cell counts as relaxed if no force is over 0.15 eV/Å. A learned potential proposes how the ions follow a strain or a field, and directions in which it slides are pinned. That can leave one cell's modulus a fifth too high. The moduli are Voigt's averages, an upper bound. Neighbours are counted within 0.4 Å of the sum of their covalent radii but not across four-membered rings, and their means are over the atoms other than hydrogen. The mean bond length averages each kind of bond's median, and leaves out bonds to hydrogen. The formation energy is from the elements' crystals and molecules, whose runs had their own cutoff and k-meshes, with no correction. The electrons' responses are plain r²SCAN's. The spectrum is of independent electrons on a finer mesh, with the empty bands raised by HSE06's shift. The index is at 633 nm, from ε∞ in a finite field, with that spectrum's dispersion. A defect's absorption can pull a cell's index below √ε∞.", "check_against_measurements": {"summary": "Against measurements on deposited films, at their measured densities, this method's mean error, and its root-mean-square error in a change, were: Young's modulus 15% high and 31% (9 cases, and 4 with no value); index 31% high and 76% (10 cases, and 7 with no value); dielectric constant κ 4% low and 23% (13 cases, and 1 with no value). Over amorphous materials of all sorts, they were 1% high and 2% for 50 bond lengths, and 1% high and 13% for 53 coordination numbers. The index did no better than predicting no change. No formation energy or thermal conductivity was compared.", "properties": {"Young's modulus": {"bar": "missed, with an error in a change of 31%, against a bar of 22% and 143% for predicting no change", "least_change_taken_as_resolved": "37%"}, "dielectric constant κ": {"bar": "missed, with an error in a change of 23%, against a bar of 15% and 40% for predicting no change", "least_change_taken_as_resolved": "27%"}, "mean bond length": {"bar": "missed, with an error in a change of 2.7% among films, against a bar of 2% and 22% for predicting no change", "least_change_taken_as_resolved": "4%"}, "mean coordination number": {"bar": "missed, with an error in a change of 13% (15% among films), against a bar of 10% and 69% for predicting no change", "least_change_taken_as_resolved": "17%"}}, "failed": {"refractive index": "an error in a change of 76%, against a bar of 3.5% and 18% for predicting no change"}}, "caution": "Some of these results are doubtful; see the notes after them.", "atoms_in_the_cell": {"B": 92, "H": 26}, "density_g_per_cm3": 1.967, "mean_coordination": 6.0, "mean_bond_length_angstrom": 1.775, "formation_energy_ev_per_atom": 0.108, "pressure_gpa": 3.073, "hse06_gap_between_levels_at_gamma_ev": 1.466, "failures": ["It gave no response to a field. The electrons didn't reach self-consistency.", "It gave no elastic constants. The learned potential, which proposes the ions' moves, kept sliding into other minima."], "structure_from_the_learned_potential": {"cubic_cell_side_angstrom": 9.516, "positions_angstrom": {"B": [[2.868, 9.372, 6.425], [7.414, 6.309, 0.02], [7.396, 3.849, 8.294], [8.141, 3.244, 6.805], [0.705, 7.18, 9.149], [6.07, 5.7, 3.897], [3.114, 7.494, 6.64], [9.445, 7.983, 1.165], [0.531, 5.102, 2.979], [6.61, 4.851, 9.451], [1.521, 8.266, 6.404], [7.373, 6.074, 2.8], [4.812, 7.067, 6.034], [4.533, 8.806, 6.122], [1.531, 2.598, 2.412], [2.42, 1.403, 5.682], [7.524, 6.514, 4.427], [9.393, 2.096, 6.845], [0.668, 1.547, 5.226], [3.51, 6.096, 5.534], [3.983, 2.11, 8.262], [8.272, 0.797, 2.122], [0.393, 2.455, 3.803], [6.447, 4.665, 2.65], [9.441, 2.03, 2.081], [0.492, 8.413, 7.772], [1.635, 4.297, 1.906], [4.231, 7.942, 3.329], [8.417, 7.632, 5.336], [1.066, 1.901, 8.178], [2.588, 7.593, 2.78], [7.864, 7.076, 1.498], [7.078, 7.102, 8.082], [8.652, 0.96, 5.898], [6.458, 2.966, 7.21], [5.663, 4.591, 7.878], [6.055, 2.261, 1.012], [0.601, 7.892, 4.969], [1.452, 3.83, 3.648], [0.99, 8.868, 0.003], [4.766, 3.096, 7.082], [1.508, 2.486, 6.647], [6.03, 6.07, 6.963], [7.815, 0.473, 8.955], [6.801, 2.451, 4.058], [9.252, 4.083, 4.148], [0.694, 3.179, 0.974], [0.06, 4.823, 1.312], [7.883, 6.138, 6.279], [7.84, 8.804, 1.373], [5.103, 1.404, 9.375], [4.892, 4.762, 0.052], [6.969, 3.471, 5.52], [5.83, 0.981, 3.832], [7.513, 9.182, 6.058], [3.162, 6.299, 3.79], [7.25, 0.006, 3.04], [8.704, 6.369, 8.299], [8.395, 4.601, 2.65], [2.629, 1.404, 7.489], [6.626, 1.582, 2.477], [7.289, 3.297, 0.388], [8.393, 7.766, 7.129], [4.456, 0.002, 4.316], [6.836, 1.867, 8.936], [3.988, 3.889, 8.419], [9.103, 0.232, 0.696], [5.9, 3.967, 1.233], [6.974, 8.561, 4.486], [0.136, 0.573, 8.625], [5.453, 7.811, 7.521], [7.062, 8.796, 7.796], [8.404, 4.518, 5.598], [4.739, 6.571, 4.377], [8.8, 4.84, 7.337], [1.577, 9.459, 5.012], [5.346, 8.112, 4.726], [6.674, 5.19, 5.436], [5.777, 0.054, 7.002], [1.3, 8.494, 3.463], [4.402, 3.006, 0.485], [8.301, 2.917, 3.141], [8.572, 3.403, 1.378], [2.92, 9.199, 3.431], [5.818, 3.997, 4.264], [7.396, 0.813, 4.779], [5.561, 1.568, 7.679], [6.73, 7.872, 0.351], [8.651, 9.495, 7.399], [1.772, 6.657, 5.607], [9.09, 6.232, 0.514], [1.468, 6.829, 3.859]], "H": [[0.449, 4.686, 7.511], [4.659, 3.761, 4.318], [1.738, 6.595, 9.099], [2.123, 9.107, 0.255], [3.063, 7.139, 7.767], [4.737, 7.759, 8.452], [2.486, 1.94, 2.327], [2.961, 4.454, 8.215], [4.865, 7.999, 2.325], [2.965, 0.518, 2.601], [4.281, 3.21, 6.021], [2.535, 7.314, 1.634], [3.343, 5.33, 3.143], [4.789, 0.338, 0.284], [2.603, 4.802, 1.476], [3.478, 4.993, 5.942], [1.798, 3.629, 6.505], [1.252, 5.737, 6.131], [5.597, 8.039, 0.598], [0.491, 6.349, 3.199], [0.494, 8.541, 2.45], [1.106, 2.828, 9.217], [3.554, 2.864, 1.285], [3.21, 1.912, 4.96], [4.327, 5.76, 0.384], [2.34, 3.944, 4.412]]}}, "structure_relaxed_by_dft": {"cubic_cell_side_angstrom": 9.516, "positions_angstrom": {"B": [[3.057, 9.33, 5.723], [7.351, 6.225, 0.016], [7.343, 3.794, 8.319], [8.108, 3.272, 6.879], [0.615, 7.101, 8.823], [6.076, 5.704, 3.889], [3.146, 7.461, 6.499], [9.359, 7.841, 0.735], [0.556, 5.128, 2.988], [6.558, 4.799, 9.491], [1.603, 8.29, 6.311], [7.424, 6.121, 2.806], [4.813, 6.988, 5.973], [4.666, 8.715, 6.048], [1.512, 2.57, 2.448], [2.46, 1.408, 5.885], [7.584, 6.448, 4.46], [9.38, 2.124, 6.922], [0.635, 1.568, 5.326], [3.477, 6.056, 5.429], [4.022, 2.082, 8.33], [8.665, 0.44, 2.208], [0.378, 2.484, 3.881], [6.466, 4.71, 2.641], [9.389, 2.02, 2.196], [0.62, 8.555, 7.672], [1.631, 4.271, 1.906], [4.227, 7.957, 3.301], [8.44, 7.617, 5.38], [1.015, 2.052, 8.256], [2.523, 7.777, 2.783], [7.864, 7.078, 1.415], [7.05, 7.101, 8.084], [8.572, 1.0, 5.952], [6.433, 3.016, 7.195], [5.637, 4.604, 7.926], [6.054, 2.235, 1.103], [0.587, 7.877, 4.971], [1.479, 3.841, 3.665], [1.085, 8.754, 9.349], [4.768, 3.027, 7.112], [1.475, 2.563, 6.633], [6.008, 6.053, 6.981], [7.91, 0.464, 9.002], [6.848, 2.378, 4.148], [9.282, 4.122, 4.176], [0.646, 3.149, 1.04], [0.046, 4.792, 1.33], [7.899, 6.094, 6.32], [7.939, 8.795, 1.077], [5.131, 1.379, 9.47], [4.842, 4.717, 0.088], [6.933, 3.468, 5.57], [5.918, 0.871, 3.965], [7.596, 9.149, 6.084], [3.135, 6.384, 3.642], [7.337, 0.027, 3.09], [8.564, 6.235, 8.247], [8.419, 4.642, 2.71], [2.556, 1.72, 7.668], [6.563, 1.617, 2.61], [7.28, 3.289, 0.441], [8.51, 7.72, 7.218], [4.541, 9.398, 4.428], [6.849, 1.802, 9.046], [3.971, 3.856, 8.455], [9.258, 0.101, 0.605], [5.903, 3.948, 1.266], [7.059, 8.503, 4.433], [0.259, 0.605, 8.567], [5.49, 7.825, 7.405], [7.085, 8.776, 7.886], [8.404, 4.49, 5.615], [4.697, 6.506, 4.292], [8.787, 4.801, 7.339], [1.464, 9.478, 5.062], [5.421, 7.982, 4.624], [6.694, 5.221, 5.443], [5.915, 0.067, 6.883], [1.246, 8.666, 3.526], [4.421, 2.966, 0.554], [8.294, 2.95, 3.205], [8.534, 3.369, 1.453], [2.901, 9.263, 3.728], [5.834, 4.014, 4.298], [6.99, 0.963, 5.291], [5.576, 1.531, 7.744], [6.688, 7.835, 0.283], [8.642, 9.47, 7.44], [1.752, 6.673, 5.559], [9.068, 6.138, 0.412], [1.432, 6.913, 3.785]], "H": [[0.438, 4.688, 7.537], [4.693, 3.701, 4.331], [1.595, 6.442, 8.677], [2.234, 8.865, 0.098], [3.108, 7.204, 7.657], [4.771, 7.839, 8.338], [2.421, 1.859, 2.285], [2.927, 4.385, 8.224], [4.804, 8.073, 2.265], [3.067, 0.765, 3.157], [4.262, 3.092, 6.062], [2.477, 7.612, 1.615], [3.269, 5.451, 2.945], [4.787, 0.296, 0.313], [2.587, 4.748, 1.418], [3.444, 4.942, 5.813], [1.748, 3.696, 6.429], [1.214, 5.757, 6.076], [5.569, 8.018, 0.572], [0.499, 6.412, 3.053], [0.411, 9.15, 2.76], [1.004, 2.953, 9.277], [3.554, 2.825, 1.323], [3.045, 2.012, 5.042], [4.276, 5.715, 0.428], [2.38, 3.981, 4.408]]}}, "notes_on_the_results": {"known_limit": "A later test found that the cells of amorphous B₇₈H₂₂ at 1.967 g/cm³ (a packing of 90) have partly unmixed. On average, B is 96% of the atoms in a cell's richer half and 58% in the other, where a random mix would give about 85% and 71%. The means over the cells may therefore depend on their size, and needn't be a uniform film's. "}, "run_times": ["melt and quenches on learned NEPs in LAMMPS, and an anneal on PET-MAD-S 1.6, 6 runs (118 atoms): 4,134 to 8,764 s each on 4 vCPUs (AMD EPYC, Intel Xeon).", "r²SCAN+rVV10 relaxation in VASP, 6 runs (118 atoms): 275 to 1,122 s each on 16 vCPUs (AMD EPYC).", "r²SCAN response to a field in VASP, 3 runs (118 atoms): 437 to 630 s each on 16 vCPUs (AMD EPYC, Intel Xeon).", "r²SCAN+rVV10 force constants in VASP, 2 runs (118 atoms): 513 to 541 s each on 16 vCPUs (AMD EPYC, Intel Xeon).", "r²SCAN+rVV10 elastic constants in VASP, 5 runs (118 atoms): 438 to 604 s each on 16 vCPUs (AMD EPYC, Intel Xeon).", "HSE06 levels in VASP, 4 runs (118 atoms): 40 to 62 s each on 16 vCPUs (AMD EPYC, Intel Xeon).", "r²SCAN optical spectrum in VASP, 4 runs (118 atoms): 149 to 199 s each on 16 vCPUs (AMD EPYC).", "r²SCAN response to a field in VASP, with no result: 1,600 s on 16 vCPUs (AMD EPYC).", "r²SCAN+rVV10 elastic constants in VASP, with no result: 491 s on 16 vCPUs (AMD EPYC).", "r²SCAN+rVV10 force constants in VASP, with no result: 416 s on 16 vCPUs (AMD EPYC)."]}